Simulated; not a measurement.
{"material": "amorphous Ti₆₂Si₂₀Zn₁₈ oxide", "family": "optical oxide films and glasses", "design": {"base": "Ti", "second": "Zn", "second_percent": 18, "third": "Si", "third_percent": 20, "fourth": null, "fourth_percent": 0}, "nominal_atomic_percent": {"O": 64.54, "Si": 7.09, "Ti": 21.99, "Zn": 6.38}, "method": "The learned potential PET-MAD-S 1.6 cooled 6 melts of about 100 atoms (starting temperature 3000 to 3300 K) at 66 to 73 K/ps, with its pressure corrected to DFT's, to 45% of their starting temperature, and then to 300 K in a few ps. r²SCAN+rVV10 then relaxed each glass's atoms and volume at 0 K. Springs kept the hot anions from pairing. So fast a quench leaves more disorder than a real glass has, and the composition may really crystallise or unmix. VASP then calculated the cells in r²SCAN+rVV10 at one k-point, without spin. A cell counts as relaxed if no force is over 0.15 eV/Å. A learned potential proposes how the ions follow a strain or a field, and directions in which it slides are pinned. That can leave one cell's modulus a fifth too high. The moduli are Voigt's averages, an upper bound. Neighbours are counted within 1.32 times the cation's usual distance to its three nearest anions, and their means are over the cations. The mean bond length averages each kind of bond's median. The formation energy is from the elements' crystals and molecules, whose runs had their own cutoff and k-meshes, with no correction. The electrons' responses are plain r²SCAN's. The spectrum is of independent electrons on a finer mesh, with the empty bands raised by HSE06's shift. Tauc's line is fitted where α is 30,000 to 200,000 per cm, and no gap is given where it ends well below the cells' lowest transitions. The index is at 633 nm, from ε∞ in a finite field, with that spectrum's dispersion.", "check_against_measurements": {"summary": "Against measurements on dense films and bulk glasses of oxides and oxynitrides, this method's mean error, and its root-mean-square error in a change, were: density 1% low and 5% (45 cases); Young's modulus 18% low and 21% (29 cases); index 1% high and 3% (34 cases); dielectric constant κ 3% low and 37% (76 cases); Tauc gap 13% low and 23% (31 cases, and 1 with no value). Over amorphous materials of all sorts, they were 1% high and 2% for 50 bond lengths, and 1% high and 13% for 53 coordination numbers. No formation energy or thermal conductivity was compared.", "properties": {"density": {"bar": "met", "least_change_taken_as_resolved": "12%"}, "Young's modulus": {"bar": "missed, with an error in a change of 21% (23% among films), against a bar of 11% and 64% for predicting no change", "least_change_taken_as_resolved": "26%"}, "refractive index": {"bar": "missed, with an error in a change of 4.1% among films, against a bar of 3.5% and 19% for predicting no change", "least_change_taken_as_resolved": "7%"}, "dielectric constant κ": {"bar": "missed, with an error in a change of 37% (45% among films), against a bar of 15% and 90% for predicting no change", "least_change_taken_as_resolved": "57%"}, "Tauc gap": {"bar": "missed, with an error in a change of 23%, against a bar of 9% and 39% for predicting no change", "least_change_taken_as_resolved": "26%"}, "mean bond length": {"bar": "missed, with an error in a change of 2.7% among films, against a bar of 2% and 22% for predicting no change", "least_change_taken_as_resolved": "4%"}, "mean coordination number": {"bar": "missed, with an error in a change of 13% (15% among films), against a bar of 10% and 69% for predicting no change", "least_change_taken_as_resolved": "17%"}}}, "density_g_per_cm3": {"mean": 3.828, "standard_error": 0.043, "cells": 6}, "youngs_modulus_gpa": {"mean": 103.865, "standard_error": 3.636, "cells": 6}, "refractive_index": {"mean": 2.146, "standard_error": 0.01, "cells": 4}, "static_dielectric_constant": {"mean": 19.752, "standard_error": 0.767, "cells": 4}, "tauc_gap_ev": {"mean": 4.2, "standard_error": 0.017, "cells": 4}, "mean_coordination": {"mean": 5.042, "standard_error": 0.033, "cells": 6}, "mean_bond_length_angstrom": {"mean": 1.897, "standard_error": 0.002, "cells": 6}, "formation_energy_ev_per_atom": {"mean": -2.989, "standard_error": 0.009, "cells": 6}, "reuss_lower_bound_on_youngs_modulus_gpa": 85.719, "neighbours": {"O": {"Si": {"number": 0.44, "median_distance_angstrom": 1.631}, "Ti": {"number": 1.878, "median_distance_angstrom": 1.935}, "Zn": {"number": 0.451, "median_distance_angstrom": 1.998}}, "Si": {"O": {"number": 4.048, "median_distance_angstrom": 1.631}}, "Ti": {"O": {"number": 5.492, "median_distance_angstrom": 1.935}}, "Zn": {"O": {"number": 4.579, "median_distance_angstrom": 1.998}}}, "spectrum": {"note": "Near and below the gap it includes the defect states that so fast a quench leaves.", "photon_energy_ev": [3.2, 3.7, 4.2, 4.7, 5.2, 5.7, 6.2, 6.7, 7.2], "epsilon_2": [0.0, 0.0, 0.03, 1.047, 3.322, 4.904, 5.268, 4.842, 4.378]}, "notes_on_the_results": {"remarks": ["HSE06's highest filled and lowest empty levels at Γ, which may be a defect's, lie 4.25, 4.27, 4.09, 4.26 eV apart in the cells. It puts the six levels on each side of the gap 1.24 eV further apart, on average, than r²SCAN does.", "Tauc's line is fitted to the cells' mean r²SCAN spectrum of independent electrons, raised by that much, where α is 30,000 to 200,000 cm⁻¹. α first reaches 10,000 cm⁻¹ at 4.35 eV and 100,000 cm⁻¹ at 4.75 eV.", "The cells' own indices are 2.121, 2.152, 2.170, 2.140, and those cells' mean density is 3.809 g/cm³."]}, "run_times": ["melt and quench on the learned potential PET-MAD-S 1.6 (with VASP's single points, to correct its pressure), 6 runs (99 to 101 atoms): 4,940 to 5,832 s each on 4 vCPUs (Intel Xeon).", "r²SCAN+rVV10 relaxation in VASP, 6 runs (99 to 101 atoms): 604 to 15,260 s each on 16 vCPUs (AMD EPYC, Intel Xeon).", "r²SCAN response to a field in VASP, 4 runs (99 to 101 atoms): 1,493 to 2,033 s each on 16 vCPUs (AMD EPYC).", "r²SCAN+rVV10 force constants in VASP, 4 runs (99 to 101 atoms): 1,186 to 1,708 s each on 16 vCPUs (AMD EPYC, Intel Xeon).", "r²SCAN+rVV10 elastic constants in VASP, 6 runs (99 to 101 atoms): 1,830 to 5,934 s each on 16 vCPUs (AMD EPYC, Intel Xeon).", "HSE06 levels in VASP, 4 runs (99 to 101 atoms): 173 to 370 s each on 16 vCPUs (AMD EPYC, Intel Xeon).", "r²SCAN optical spectrum in VASP, 4 runs (99 to 101 atoms): 636 to 933 s each on 16 vCPUs (AMD EPYC)."]}